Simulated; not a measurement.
{"formula": "Bi2CoRuO8", "space_group": "Cmmm", "property": "band gap", "method": {"name": "HSE06, without phonons or spin–orbit coupling", "program": "dft", "known_error": "In our tests on 44 magnetic insulators of 3d metals, HSE06 missed the measured gap, mostly an edge of absorption, by 0.7 eV on average, and was usually too wide."}, "notes": ["Whether the gap is direct is judged in the zone of the magnetic cell, which is twice as large as the crystal's primitive cell and folds its bands.", "Spin–orbit coupling, which is left out, may narrow or close this gap.", "In our tests on 266 insulators with bismuth, it took 0.45 eV off the gap in the median, and up to 1.7.", "An atomic sphere holds only a third to three quarters of a 4d or 5d ion's spin.", "The remaining notes are on the crystal's structure and ground state.", "The magnetic orders were compared without spin–orbit coupling, which is strong on Ru, and can change which is lowest.", "r²SCAN+U can choose the wrong magnetic order, or give one to a crystal that really has none."], "caution": "Some of these results are doubtful; see the notes after them.", "structure": {"cell": {"a": 6.673, "b": 6.637, "c": 6.667}, "sites": [["Bi", "4k", 0, 0, 0.247], ["Co", "2b", 0.5, 0, 0], ["Ru", "2c", 0.5, 0, 0.5], ["O", "4g", 0.2044, 0, 0], ["O", "4h", 0.2072, 0, 0.5], ["O", "8n", 0, 0.3181, 0.2653]], "relaxed_in": "r²SCAN+U (U = 2.3 eV on Co)", "starting_structure": "a calculated one from the Alexandria database"}, "values": {"band_gap_eV": 0.76, "gap_type": "indirect", "least_direct_gap_eV": 0.99, "band_gap_with_spin_orbit_eV": null, "sizes_of_the_largest_moments_within_atomic_spheres_μB": {"Co": 2.55, "Ru": 1.24}}, "ground_state": {"method": "r²SCAN+U", "program": "dft", "energy_above_hull_meV_per_atom": 76, "band_gap_eV": 0.09, "band_gap_with_spin_orbit_eV": 0.11, "magnetic_order": "antiferromagnetic"}, "notes_on_the_results": {"notes": ["HSE06 can hold up moments and open a false gap in a compound of a 4d or 5d metal that is really a metal, as many ruthenates and molybdates are.", "HSE06 with spin–orbit coupling isn't set up here for magnets. The change that the coupling makes in r²SCAN+U would leave a gap of 0.78 eV, but what it does to this partly filled shell there needn't hold in HSE06.", "The remaining notes are on the crystal's structure and ground state.", "In its magnetic order, a distortion shifts atoms by up to 0.03 Å, which is averaged out in the structure that is given."]}, "run_times": {"this_property": ["HSE06 single point with band energies, 3 runs (24 atoms, 30 k-points, spin-polarised): from 57 s to 69 s (both of those: bands at 11 k-points) on 16 vCPUs (AMD EPYC), summing to 3.2 min.", "PBEsol+U single point, 6 runs (24 atoms, 12 k-points, spin-polarised): 12 to 14 s each on 4 vCPUs (AMD EPYC), summing to 78 s.", "PBEsol+U search for the lowest filling of the orbitals (24 atoms, 12 k-points, spin-polarised, light settings): 80 s on 4 vCPUs (AMD EPYC).", "Together these used 61 vCPU-minutes."]}}